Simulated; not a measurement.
{"step": "CH3NH2* → CH3* + NH2*", "face": "CoSi₂(111)", "about": "Part of a network of reactions for the thermal atomic layer deposition of CoSi2 on itself. The slab was cut from the crystal at rev-vdW-DF2's lattice (a = 5.349 Å), and is 10.7 Å thick, with its lowest 50% of atoms held and Si outermost. In rev-vdW-DF2 it had the lowest surface energy of 18 endings of 9 low-index faces that aren't polar, each in its smallest cell, at chemical potentials midway between those of the film's equilibria with its two neighbouring solids. In rev-vdW-DF2's tests of this slab with Cl, CO and an adatom, a finer k-mesh than the energies' moved an energy of adsorption by up to 0.02 eV (1.6%), a wider cell (where the site was the same) by 0.01 eV (1.2%), and more held layers by 0.09 eV (7.5%), where the percentages are of those energies' mean size.", "method": "Plane-wave PAW DFT in our DFT code. rev-vdW-DF2 made the structures and vibrations, from starts that learned potentials proposed, and r²SCAN+rVV10, optB88-vdW and RPBE are single points on those structures. optB88-vdW is close kin to rev-vdW-DF2, so their agreement shows little, and RPBE has no dispersion, so it binds large fragments too weakly. A star marks what is adsorbed. Each fragment is alone in its cell on a clean face, where a film that grows is crowded and rough. Energies are electronic, with no zero-point energy unless they say so. The slab is Co36Si72, with its lowest 54 atoms held, in a cell of 1.12 nm² by 27.5 Å, with a dipole correction. Its k-mesh is 2×2 shifted for structures and 3×3 shifted for energies, which are extrapolated from a Gaussian smearing of 0.2 eV. Each energy had a search for lower electronic states. rev-vdW-DF2's also tested for a magnet, and the other methods have spin only where it found one. Wavenumbers are with the slab held still, so by the reduced mass the stretch of a bond to one of its atoms is too low, by up to about half where that atom is much the lighter. Reactants and products are each at their lowest found, and apart, from runs that aren't among those timed here. Free molecules and solids were relaxed in rev-vdW-DF2 too, in cells and meshes of their own, and each method has one cutoff for them and the slab. Atoms count as bonded within 1.22 times the sum of their covalent radii plus 0.1 Å, and hollows of different stacking aren't told apart.", "search": "The learned potential PET-MAD began 18 scans and 40 guesses with the bonds half made, and refined the lowest, which it also tried at 24 other places. Another learned potential climbed from 32 copies of the lowest tops. DFT tried 3 of the lowest paths, and a lower one may exist. Moves between sites and conformers are taken to be faster than the step. One calculator jumped between all these structures, which is the likely cause of any warning on its trajectory's energy.", "known_errors": ["Against 15 barriers of small molecules on Ru, Rh, Ir and NiAl, derived from measurements (three are those of functionals that match molecular beams, one of them RPBE), the mean absolute error was 0.41 eV (46% of the mean size) in rev-vdW-DF2, 0.50 (55%) in r²SCAN+rVV10, 0.35 (39%) in optB88-vdW and 0.16 (18%) in RPBE. On average rev-vdW-DF2 put the 7 from the gas 0.56 eV (77%) too low, the 5 splittings on the surface 0.29 eV (31%) too low and the 3 recombinations 0.28 eV (22%) too high. In rev-vdW-DF2, 29 differences between them of over 0.2 eV (0.87 on average) were 58% off, and 86% had the right sign. So rev-vdW-DF2 missed our pass mark (0.2 eV and 25%, with differences under 50% off and 85% right in sign). RPBE met it. Trends between faces are barely tested. No measured case had a halogen, a precursor or a large ligand, or was on Mo or a silicide.", "A random 162 steps were searched again on PET-MAD alone, about three times as hard and from another seed. In rev-vdW-DF2 its top was over 0.1 eV lower (about 14% of a typical barrier) in 24, and that much higher in 11. Only 10 of the lower ones were converged saddles that lead to the products, and those were at most 0.5 eV lower.", "As a test of the program alone, VASP made r²SCAN+rVV10 single points on the same structures for 1099 steps of smaller fragments without spin. Its barriers differed from our DFT code's by a mean 0.004 eV (0.6% of their mean size), and by at most 0.03."], "outcome": "The top is a saddle that was converged on DFT's forces, with a negative curvature along its mode. DFT relaxations from its two sides gave the structures before and after it. Those could stop at 0.05 eV/Å, so either may be a shelf and no true minimum.", "top_above_the_reactants_eV": {"rev-vdW-DF2": 1.93, "r²SCAN+rVV10": 1.84, "optB88-vdW": 1.87, "RPBE": 1.87, "range": "0.09 eV, 5% of their mean size (0.09 eV without RPBE)"}, "top_above_the_free_molecule_eV": {"rev-vdW-DF2": 0.77, "r²SCAN+rVV10": 0.46, "optB88-vdW": 0.72, "RPBE": 1.29, "range": "0.83 eV, 102% of their mean size (0.31 eV without RPBE)", "signs": "agree"}, "reaction_energy_eV": {"rev-vdW-DF2": -0.62, "r²SCAN+rVV10": -0.83, "optB88-vdW": -0.64, "RPBE": -0.52, "range": "0.31 eV, 48% of their mean size (0.21 eV without RPBE)", "signs": "agree"}, "rates": {"about": "By transition-state theory, at kT/h over the highest in free energy of the top and the two sides, with no tunnelling, diffusion or count of equivalent paths. Where two fragments meet, a constant is per site, and is to be multiplied by both coverages. The adsorbate's atoms vibrate harmonically on a rigid slab, with imaginary modes and those under 50 cm⁻¹ raised to that, which understates the entropy of what is loosely bound.", "°C": [200, 300, 400], "forward": {"rev-vdW-DF2_zero_point_change_to_the_top_eV": -0.22, "rev-vdW-DF2_prefactor_over_the_top_at_300_°C_per_s": "5.4e+13", "log10_rate_constant_per_s": {"rev-vdW-DF2": [-4.7, -1.4, 1.0], "r²SCAN+rVV10": [-3.7, -0.5, 1.7], "optB88-vdW": [-4.0, -0.8, 1.5], "RPBE": [-4.0, -0.8, 1.5], "range": [1.0, 0.9, 0.7], "range_without_RPBE": [1.0, 0.9, 0.7]}}, "backward": {"rev-vdW-DF2_zero_point_change_to_the_top_eV": -0.11, "rev-vdW-DF2_prefactor_over_the_top_at_300_°C_per_s": "2.3e+14", "log10_rate_constant_per_s": {"rev-vdW-DF2": [-11.9, -7.2, -3.9], "r²SCAN+rVV10": [-13.0, -8.1, -4.7], "optB88-vdW": [-11.3, -6.7, -3.5], "RPBE": [-10.0, -5.6, -2.6], "range": [3.0, 2.5, 2.1], "range_without_RPBE": [1.7, 1.4, 1.2]}}, "from_the_gas": {"about": "Of an ideal gas that is trapped at every collision, and then either leaves or takes this step, on 15 sites a nm².", "collisions_per_site_and_s_at_10_Pa": [14000.0, 13000.0, 12000.0], "log10_chance_per_collision": {"rev-vdW-DF2": [-9.9, -8.4, -7.4], "r²SCAN+rVV10": [-6.6, -5.7, -5.1], "optB88-vdW": [-9.4, -8.0, -7.0], "RPBE": [-15.4, -13.0, -11.2], "range": [8.8, 7.3, 6.1], "range_without_RPBE": [3.3, 2.7, 2.3]}}}, "in_rev-vdW-DF2": {"apart": {"CH3NH2*": "N to 1 Si", "CH3*": "C to 1 Si", "NH2*": "N to 1 Co and 1 Si"}, "along_the_path": {"before": {"eV_against_the_top_on_the_structures_mesh": -1.95, "parting_C1–N5_Å": 1.49, "bonded": "N to 1 Si"}, "top": {"eV_against_the_top_on_the_structures_mesh": 0.0, "parting_C1–N5_Å": 2.37, "bonded": "N to 1 Si"}, "after": {"eV_against_the_top_on_the_structures_mesh": -1.7, "parting_C1–N5_Å": 2.78, "bonded": "C to 1 Co and 1 Si; N to 1 Co and 1 Si"}}, "at_the_top": {"bonds_to_the_slab_Å": {"N5–Si(s)": [1.79]}, "own_bonds_Å": {"C1–H2": 1.09, "C1–H3": 1.09, "C1–H4": 1.09, "N5–H6": 1.02, "N5–H7": 1.02}, "bader_charge_e": -0.46, "bader_charges_e": {"C1": -0.07, "H2": 0.05, "H3": 0.04, "H4": 0.05, "N5": -1.33, "H6": 0.4, "H7": 0.4}, "work_function_eV": {"clean": 5.15, "with_it": 4.46}, "moment_of_the_cell_μB": 0.75, "largest_move_of_a_slab_atom_Å": 0.1, "wavenumbers_cm-1": "493i 59 67 82 122 156 433 494 528 592 602 755 785 1358 1370 1486 3009 3180 3185 3377 3492", "structure_Å": "C1 0.00 0.00 3.20; H2 -0.18 -1.05 2.97; H3 -0.49 0.45 4.06; H4 0.91 0.46 2.81; N5 -1.40 0.83 1.47; H6 -2.17 0.30 1.87; H7 -1.31 1.77 1.88; Si(s) -0.56 0.35 -0.03"}}, "notes": ["No barrier was sought between the gas and its adsorbed state."], "run_times": ["a search for a fragment's poses with the learned potential PET-MAD (115 atoms): 315 s on 16 vCPUs (AMD EPYC).", "a search for a step's saddles with the learned potential PET-MAD (115 atoms): 2,218 s on 16 vCPUs (AMD EPYC).", "rev-vdW-DF2 search for a saddle and its ends in our DFT code, with the learned potential PET-MAD choosing the steps, 3 runs (115 atoms): 996 to 1,315 s each on 16 vCPUs (AMD EPYC, Intel Xeon).", "rev-vdW-DF2 relaxation of a slab in our DFT code (108 atoms): 32 s on 16 vCPUs (AMD EPYC).", "rev-vdW-DF2 single point on a slab in our DFT code, with a search for lower electronic states, 3 runs (108 to 115 atoms): 19 to 655 s each on 16 vCPUs (AMD EPYC).", "r²SCAN+rVV10 single point on a slab in our DFT code, with a search for lower electronic states (108 atoms): 115 s on 16 vCPUs (AMD EPYC).", "optB88-vdW single point on a slab in our DFT code, with a search for lower electronic states (108 atoms): 45 s on 16 vCPUs (AMD EPYC).", "RPBE single point on a slab in our DFT code, with a search for lower electronic states (108 atoms): 34 s on 16 vCPUs (AMD EPYC).", "searches for saddles and their ends with a learned potential, and not DFT (115 atoms): 19 s on one shared H100.", "r²SCAN+rVV10 single point on a slab in our DFT code, with a search for lower electronic states, 2 runs (115 atoms): 287 to 328 s each on 32 vCPUs (Intel Xeon).", "optB88-vdW single point on a slab in our DFT code, with a search for lower electronic states, 2 runs (115 atoms): 182 to 191 s each on 32 vCPUs (AMD EPYC, Intel Xeon).", "RPBE single point on a slab in our DFT code, with a search for lower electronic states, 2 runs (115 atoms): 149 to 172 s each on 32 vCPUs (AMD EPYC, Intel Xeon).", "rev-vdW-DF2 force constants of an adsorbate by finite differences in our DFT code, 4 runs (115 atoms): 374 to 1,074 s each on 16 vCPUs (AMD EPYC, Intel Xeon).", "rev-vdW-DF2 single point on a slab in our DFT code, with a search for lower electronic states (115 atoms): 291 s on 32 vCPUs (AMD EPYC)."]}